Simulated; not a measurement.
{"material": "amorphous SiO₂/largely crystalline HfO₂ with an oxide layer of 50% Lu and 50% Nb", "family": "dipole layers between amorphous silica and largely crystalline hafnia", "design": {"dopant": "Nb", "codopant": "Lu", "share": 50}, "added_cations_1e14_per_cm2": {"Lu": 3.63, "Nb": 3.63}, "method": "Learned potentials made this structure. NEP89 quenched the two films, and PET-MAD relaxed them, and then, with every mass set to 25 u, melted the middle of the stack at 5000 K, held it at 3200 K for 4.5 ps, cooled it to 1400 K in 9 ps and then to 100 K, and relaxed it. r²SCAN at 500 eV (PAW, Γ point, dipole correction) then relaxed it for up to 12 steps, towards 0.12 eV/Å. Atoms tagged 0 stayed where the potentials put them, and those tagged 2 moved as one body. The undoped stacks' and crystalline oxides' values were calculated beforehand in the DFT code, with the same PAW files. A threshold shift is the vacuum step of a blank, which is the same stack with a layer of HfO₂, less this stack's.", "check_against_measurements": "This method missed its check: for six elements, differences between mean shifts were 0.32 V off, where 0.25 was allowed and predicting no change gives 0.44. That supports a large change's direction, and not its size. The other quantities are unchecked. No measured shift was compared for Lu. No measured shift was compared for Nb.", "limits": "There is no silicon channel, gate metal or fixed charge, and the layer was put at the interface by hand. The potentials have no explicit long-range electrostatics. PET-MAD's energies favour large dipoles more than r²SCAN's do, so it probably exaggerates differences between layers. The slab's free faces can set its gap. The melt's height is fixed by an assumed volume for each oxide, which the added thickness mostly repeats.", "note": "This is one small glass. Its step scatters from glass to glass by 0.6 to 1.2 V, depending on the layer, so only the mean of many is a prediction. A state's shares are as the DFT code divides it among the atoms, and another division would give other shares.", "zero_of_the_shifts": "The blank only adds HfO₂ to HfO₂, which should shift nothing, yet its vacuum step lies 0.26 ± 0.05 V from that of the stack with no layer, for an unknown cause. So the zero of these shifts is unsure by about that much, and those from the blank were mostly more negative than the measured ones.", "threshold_shift_of_all_cells_V": {"mean": 0.104, "standard_error": 0.074, "cells": 128, "mean_from_the_stack_with_no_layer": 0.369}, "r2SCAN": {"vacuum_step_hafnia_less_silica_eV": -1.751, "slab_gap_eV": 3.828, "highest_filled_state_shares": {"O": 0.95, "Si": 0.01, "Hf": 0.02, "Lu": 0.02, "Nb": 0.01}, "lowest_empty_state_shares": {"O": 0.32, "Si": 0.01, "Hf": 0.01, "Lu": 0.01, "Nb": 0.64}, "threshold_shift_V": 0.133, "largest_force_left_eV_per_angstrom": 0.074, "dopants": {"Lu": {"effective_coordination_number": 4.99, "oxygen_bond_angstrom": 2.214, "share_of_its_oxygens_on_Si": 0.17, "share_of_its_oxygens_on_Hf": 0.56}, "Nb": {"effective_coordination_number": 4.94, "oxygen_bond_angstrom": 1.949, "share_of_its_oxygens_on_Si": 0.25, "share_of_its_oxygens_on_Hf": 0.45}}, "Si_O_Si_bridges": 44, "oxygens_on_one_Si": 8, "O_O_bonds": 0}, "structure_from_the_learned_potentials": {"cell_angstrom": [10.5, 10.5, 30.0], "elements": "O O O O O O Si Si O Si Si O Si Si O O O Si O O O O O Si O Si O O O O O O Si O O Si Si Si O Si O O O O Si O O O Si O O Si Si Si O Si O O O Si O Si O O O Si O O O Si O O O Hf O Hf O O Hf O O O O O Hf Hf O O O O O O Hf O Hf O O O O Hf O O O O O O Hf Hf Hf Hf O O Hf O O O Hf Hf O O O Hf O O O Hf Hf Hf O Hf O O O Hf Hf O O Hf O O O O O Hf O O Lu O Nb O Nb Nb O O O Lu Nb Lu O O O O O O O Lu O O", "tags": "010010110101110000001111100001100101110110010101000011100010001111111111211221122212122212112112111122211112121122222122212122222121121112112111111111111111111111111111", "positions_angstrom": [[6.141, 8.973, 7.623], [2.11, 3.939, 10.835], [9.391, 1.949, 9.383], [10.166, 5.298, 6.577], [1.157, 7.843, 10.158], [6.963, 2.756, 8.736], [8.329, 3.209, 9.528], [0.942, 9.922, 13.333], [1.742, 6.793, 5.805], [4.701, 8.83, 10.742], [8.683, 5.002, 7.183], [7.115, 10.485, 13.352], [8.772, 3.866, 12.497], [2.206, 9.986, 16.104], [5.403, 3.307, 6.778], [3.148, 7.397, 7.982], [1.824, 9.548, 8.306], [3.17, 6.574, 6.577], [3.683, 3.306, 8.756], [4.172, 9.455, 9.372], [6.194, 9.371, 11.02], [3.178, 5.803, 15.874], [9.453, 6.891, 11.043], [3.554, 3.347, 10.397], [4.599, 7.195, 10.666], [0.199, 6.823, 6.328], [8.494, 9.266, 6.899], [4.538, 7.1, 5.849], [6.724, 8.22, 5.328], [3.66, 1.82, 11.002], [8.547, 2.986, 13.818], [7.877, 6.436, 6.962], [0.592, 8.653, 8.893], [4.062, 1.091, 13.469], [10.077, 9.801, 9.377], [9.018, 0.392, 9.848], [0.435, 7.373, 11.513], [7.419, 9.584, 12.032], [7.638, 0.006, 9.137], [8.03, 6.612, 11.778], [3.066, 0.85, 15.936], [3.407, 5.007, 6.829], [8.854, 4.558, 8.757], [1.264, 6.146, 12.116], [5.357, 8.448, 6.266], [8.245, 5.398, 12.836], [4.016, 9.436, 6.608], [1.812, 9.43, 14.623], [8.147, 7.855, 6.117], [7.968, 3.675, 6.498], [6.979, 1.038, 6.79], [7.304, 10.127, 7.611], [3.336, 0.655, 12.116], [5.361, 5.786, 10.254], [4.921, 8.168, 18.888], [4.506, 4.257, 7.744], [0.11, 7.644, 7.729], [5.345, 5.358, 8.658], [7.735, 8.044, 12.496], [3.329, 9.028, 8.057], [9.567, 7.525, 5.349], [6.842, 2.643, 7.126], [8.03, 3.402, 11.105], [8.641, 10.479, 11.381], [3.792, 9.607, 11.836], [4.197, 1.592, 14.991], [4.665, 4.462, 10.941], [0.846, 10.499, 16.89], [6.89, 6.107, 10.728], [1.328, 4.527, 12.127], [0.412, 8.603, 12.566], [1.736, 0.466, 12.375], [10.35, 3.623, 24.67], [3.253, 4.144, 19.289], [6.718, 7.96, 20.892], [10.348, 10.313, 23.145], [5.099, 9.195, 22.858], [8.682, 5.351, 19.05], [5.001, 6.768, 20.537], [5.098, 6.473, 22.658], [5.099, 3.943, 22.848], [6.847, 3.624, 24.668], [5.263, 2.976, 19.164], [8.598, 9.198, 22.852], [4.951, 1.484, 20.572], [6.848, 5.062, 23.138], [10.351, 6.429, 24.61], [10.346, 1.18, 24.622], [8.0, 2.828, 19.738], [1.598, 9.193, 22.853], [6.715, 5.334, 20.865], [3.397, 5.357, 20.954], [1.598, 7.721, 24.242], [3.321, 7.93, 20.772], [3.348, 9.478, 19.241], [8.599, 3.948, 22.856], [6.18, 7.392, 16.069], [1.765, 5.797, 18.869], [10.201, 1.34, 18.811], [6.675, 9.342, 19.279], [5.106, 1.222, 22.661], [8.598, 6.476, 22.656], [3.346, 8.869, 24.672], [6.791, 0.39, 20.942], [10.171, 0.304, 13.85], [3.405, 0.109, 21.004], [6.764, 4.356, 18.897], [1.598, 2.474, 24.247], [8.414, 6.8, 20.492], [5.098, 7.722, 24.245], [3.329, 2.68, 20.78], [7.554, 7.529, 18.592], [10.351, 5.06, 23.139], [3.349, 6.427, 24.614], [1.603, 6.47, 22.656], [10.347, 8.871, 24.669], [3.348, 10.308, 23.144], [10.469, 9.616, 18.699], [6.848, 6.43, 24.613], [6.849, 8.872, 24.671], [8.6, 1.228, 22.661], [1.522, 1.541, 20.623], [1.6, 3.941, 22.852], [4.914, 5.55, 18.717], [3.35, 3.621, 24.669], [3.35, 5.059, 23.139], [8.598, 7.726, 24.24], [5.1, 2.476, 24.243], [3.351, 1.179, 24.613], [8.807, 1.114, 20.577], [1.595, 1.221, 22.664], [3.122, 8.946, 16.984], [1.606, 8.543, 19.138], [6.849, 10.314, 23.146], [9.915, 3.827, 19.731], [0.081, 10.474, 20.984], [2.563, 3.449, 17.362], [8.599, 2.475, 24.247], [7.052, 9.769, 17.359], [10.244, 2.506, 21.204], [6.853, 1.181, 24.621], [0.764, 2.525, 15.729], [9.892, 8.186, 17.433], [1.489, 6.922, 20.511], [5.646, 1.239, 15.541], [2.209, 0.738, 18.847], [9.003, 3.766, 15.804], [8.598, 9.94, 19.45], [8.489, 0.339, 14.631], [10.341, 3.921, 12.098], [2.293, 4.282, 15.382], [1.063, 2.142, 17.481], [10.11, 7.786, 20.244], [8.527, 9.146, 15.288], [8.618, 6.125, 16.313], [0.039, 6.125, 17.39], [7.868, 7.841, 16.672], [6.597, 1.451, 17.262], [5.119, 0.281, 18.94], [7.189, 3.638, 17.125], [2.092, 4.149, 13.485], [1.382, 3.226, 19.45], [8.448, 1.492, 16.094], [3.861, 3.151, 15.107], [0.539, 5.088, 15.642], [4.379, 7.11, 16.997], [10.383, 5.346, 21.017], [10.192, 3.714, 17.694]]}, "structure_after_r2SCAN": {"cell_angstrom": [10.5, 10.5, 30.0], "elements": "O O O O O O Si Si O Si Si O Si Si O O O Si O O O O O Si O Si O O O O O O Si O O Si Si Si O Si O O O O Si O O O Si O O Si Si Si O Si O O O Si O Si O O O Si O O O Si O O O Hf O Hf O O Hf O O O O O Hf Hf O O O O O O Hf O Hf O O O O Hf O O O O O O Hf Hf Hf Hf O O Hf O O O Hf Hf O O O Hf O O O Hf Hf Hf O Hf O O O Hf Hf O O Hf O O O O O Hf O O Lu O Nb O Nb Nb O O O Lu Nb Lu O O O O O O O Lu O O", "tags": "010010110101110000001111100001100101110110010101000011100010001111111111211221122212122212112112111122211112121122222122212122222121121112112111111111111111111111111111", "positions_angstrom": [[6.141, 8.973, 7.623], [2.121, 3.934, 10.862], [9.391, 1.949, 9.383], [10.166, 5.298, 6.577], [1.159, 7.847, 10.158], [6.963, 2.756, 8.736], [8.327, 3.207, 9.527], [0.905, 9.897, 13.354], [1.742, 6.793, 5.805], [4.694, 8.828, 10.744], [8.683, 5.002, 7.183], [7.097, 10.491, 13.344], [8.759, 3.866, 12.486], [2.13, 9.975, 16.138], [5.403, 3.307, 6.778], [3.148, 7.397, 7.982], [1.824, 9.548, 8.306], [3.17, 6.574, 6.577], [3.683, 3.306, 8.756], [4.172, 9.455, 9.372], [6.188, 9.37, 11.015], [3.026, 5.776, 15.989], [9.437, 6.904, 11.018], [3.556, 3.34, 10.402], [4.593, 7.192, 10.666], [0.199, 6.823, 6.328], [8.494, 9.266, 6.899], [4.538, 7.1, 5.849], [6.724, 8.22, 5.328], [3.646, 1.812, 11.017], [8.533, 2.997, 13.816], [7.877, 6.436, 6.962], [0.592, 8.653, 8.893], [4.028, 1.087, 13.49], [10.077, 9.801, 9.377], [9.018, 0.39, 9.847], [0.419, 7.37, 11.501], [7.411, 9.582, 12.027], [7.638, 0.006, 9.137], [8.024, 6.618, 11.767], [3.002, 0.822, 15.947], [3.407, 5.007, 6.829], [8.854, 4.558, 8.757], [1.236, 6.136, 12.102], [5.357, 8.448, 6.266], [8.251, 5.404, 12.823], [4.016, 9.436, 6.608], [1.736, 9.391, 14.668], [8.147, 7.855, 6.117], [7.968, 3.675, 6.498], [6.979, 1.038, 6.79], [7.304, 10.127, 7.611], [3.316, 0.647, 12.129], [5.355, 5.784, 10.255], [4.831, 8.174, 18.94], [4.506, 4.257, 7.744], [0.11, 7.644, 7.729], [5.345, 5.358, 8.658], [7.728, 8.045, 12.499], [3.329, 9.028, 8.057], [9.567, 7.525, 5.349], [6.842, 2.643, 7.126], [8.006, 3.399, 11.102], [8.637, 10.47, 11.378], [3.79, 9.606, 11.841], [4.122, 1.587, 15.012], [4.669, 4.454, 10.939], [0.784, 10.49, 16.944], [6.881, 6.111, 10.727], [1.302, 4.52, 12.13], [0.386, 8.586, 12.57], [1.719, 0.436, 12.409], [10.264, 3.654, 24.719], [3.175, 4.142, 19.342], [6.629, 7.979, 20.943], [10.262, 10.345, 23.193], [5.012, 9.226, 22.906], [8.613, 5.366, 19.086], [4.918, 6.781, 20.583], [5.012, 6.504, 22.707], [5.013, 3.975, 22.897], [6.76, 3.655, 24.716], [5.198, 2.989, 19.232], [8.512, 9.23, 22.9], [4.867, 1.494, 20.619], [6.762, 5.093, 23.187], [10.264, 6.461, 24.658], [10.26, 1.211, 24.67], [7.926, 2.846, 19.774], [1.511, 9.225, 22.902], [6.639, 5.35, 20.906], [3.304, 5.376, 21.0], [1.511, 7.752, 24.29], [3.24, 7.947, 20.823], [3.26, 9.486, 19.294], [8.513, 3.98, 22.904], [6.078, 7.394, 16.137], [1.67, 5.804, 18.918], [10.116, 1.333, 18.844], [6.588, 9.349, 19.326], [5.02, 1.254, 22.709], [8.512, 6.507, 22.704], [3.259, 8.901, 24.721], [6.7, 0.413, 20.993], [10.128, 0.272, 13.877], [3.316, 0.13, 21.052], [6.694, 4.369, 18.929], [1.512, 2.506, 24.295], [8.326, 6.816, 20.529], [5.011, 7.754, 24.293], [3.248, 2.695, 20.827], [7.452, 7.527, 18.643], [10.264, 5.091, 23.187], [3.263, 6.458, 24.662], [1.516, 6.502, 22.704], [10.26, 8.902, 24.717], [3.262, 10.339, 23.192], [10.369, 9.607, 18.755], [6.761, 6.461, 24.661], [6.762, 8.903, 24.719], [8.513, 1.259, 22.709], [1.444, 1.552, 20.676], [1.514, 3.972, 22.9], [4.827, 5.553, 18.758], [3.263, 3.652, 24.718], [3.263, 5.091, 23.188], [8.511, 7.757, 24.289], [5.014, 2.507, 24.291], [3.265, 1.21, 24.662], [8.714, 1.134, 20.622], [1.508, 1.252, 22.712], [3.025, 8.938, 17.038], [1.514, 8.56, 19.199], [6.762, 10.345, 23.194], [9.845, 3.844, 19.772], [-0.003, 10.493, 21.032], [2.499, 3.418, 17.425], [8.512, 2.507, 24.296], [6.987, 9.778, 17.419], [10.155, 2.515, 21.236], [6.766, 1.212, 24.67], [0.735, 2.513, 15.773], [9.785, 8.185, 17.49], [1.404, 6.933, 20.559], [5.57, 1.251, 15.579], [2.145, 0.764, 18.889], [8.914, 3.764, 15.83], [8.509, 9.945, 19.518], [8.444, 0.329, 14.65], [10.321, 3.904, 12.06], [2.18, 4.245, 15.425], [0.992, 2.126, 17.541], [10.022, 7.803, 20.304], [8.432, 9.138, 15.324], [8.519, 6.127, 16.368], [-0.043, 6.117, 17.414], [7.776, 7.845, 16.71], [6.511, 1.447, 17.31], [5.034, 0.29, 18.987], [7.108, 3.63, 17.17], [2.01, 4.164, 13.527], [1.299, 3.231, 19.501], [8.369, 1.489, 16.108], [3.756, 3.138, 15.138], [0.413, 5.062, 15.658], [4.275, 7.089, 17.065], [10.305, 5.364, 21.066], [10.112, 3.707, 17.731]]}, "run_times": ["melt and quench of 2 cells with the learned potential PET-MAD, 64 runs (168 atoms): 2,389 to 7,216 s each on 4 vCPUs (AMD EPYC, Intel Xeon).", "r²SCAN relaxation, 128 runs (168 atoms): 129 to 948 s each on 16 vCPUs (AMD EPYC, Intel Xeon).", "HSE06 single point, 4 runs (168 atoms): 418 to 875 s each on 16 vCPUs (AMD EPYC, Intel Xeon)."]}